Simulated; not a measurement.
{"formula": "YPdZn", "space_group": "P-62m", "property": "plasma frequency and Fermi velocity", "method": {"name": "r²SCAN", "program": "The DFT code and BoltzTraP2 26.3.1", "known_error": "In our tests on 28 metals, its plasma frequencies missed the measured ones by 13% in the median and were mostly too high, most of all in the magnets Fe and FeSn, at 1.7 and 2.6 times the measured."}, "notes": ["BoltzTraP2 interpolated the bands from 666 irreducible k-points. The sums over the Fermi surface are at 300 K, without spin–orbit coupling. The plasma frequency is Drude's, unscreened. All electrons are taken to have one mean free path λ, which isn't calculated. Correlations that make electrons heavier are left out.", "The remaining notes are on the crystal's structure and ground state.", "A real form can lie above another if it is made at high pressure or temperature. DFT can also misrank two forms, as r²SCAN puts rutile above anatase, and hcp Co above bcc."], "caution": "The crystal's structure or ground state is in some doubt; see the notes after the results.", "values": {"plasma_frequency_eV": 3.75, "rms_fermi_velocity_1e5_m_per_s": 3.71, "resistivity_times_mean_free_path_1e-16_ohm_m2": 14.7, "lowest_plasma_frequency_eV": 3.11, "highest_plasma_frequency_eV": 4.77, "resistivity_times_mean_free_path_along_best_axis_1e-16_ohm_m2": 9.02, "resistivity_times_mean_free_path_along_worst_axis_1e-16_ohm_m2": 21.3}, "structure": {"cell": {"a": 7.256, "c": 3.849}, "sites": [["Y", "3f", 0.4056, 0, 0], ["Pd", "1a", 0, 0, 0], ["Pd", "2d", "1/3", "2/3", 0.5], ["Zn", "3g", 0.7509, 0, 0.5]], "relaxed_in": "r²SCAN", "starting_structure": "a calculated one from the Materials Project"}, "ground_state": {"method": "r²SCAN", "program": "dft", "energy_above_hull_meV_per_atom": 13, "magnetic_order": "none"}, "notes_on_the_results": {"notes": ["The plasma frequency is 3.11 eV in the ab plane and 4.77 along c, with a root mean square of 3.75. On their own k-mesh, these sums have 0.76 states per eV and atom at the Fermi level.", "The resistivity times λ is 21.3 × 10⁻¹⁶ Ω m² in the ab plane and 9.02 along c, with a harmonic mean of 14.7.", "The remaining notes are on the crystal's structure and ground state.", "The crystal lies 13 meV per atom above another structure of this formula, one from the Materials Project in space group Pnma."]}, "run_times": {"this_property": ["r²SCAN single point with band energies, 2 runs (9 atoms, 360 k-points): 25 s (bands at 56 k-points) and 33 s (bands at 108 k-points) on 4 vCPUs (AMD EPYC).", "r²SCAN single point with band energies, 5 runs (9 atoms, 360 k-points): from 20 s (bands at 320 k-points) to 28 s (bands at 666 k-points) on 16 vCPUs (AMD EPYC), summing to 1.8 min.", "BoltzTraP2, band interpolation and Boltzmann transport, 4 runs (9 atoms, 6 bands): from 4 s (56 irreducible k-points) to 8 s (666 irreducible k-points) on 4 vCPUs (AMD EPYC), summing to 23 s.", "Together these used 34 vCPU-minutes."]}}